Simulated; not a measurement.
{"formula": "YZrCu", "space_group": "C2/m", "property": "plasma frequency and Fermi velocity", "method": {"name": "r²SCAN", "program": "The DFT code and BoltzTraP2 26.3.1", "known_error": "In our tests on 28 metals, its plasma frequencies missed the measured ones by 13% in the median and were mostly too high, most of all in the magnets Fe and FeSn, at 1.7 and 2.6 times the measured."}, "notes": ["BoltzTraP2 interpolated the bands from 1256 irreducible k-points. The sums over the Fermi surface are at 300 K, without spin–orbit coupling. The plasma frequency is Drude's, unscreened. All electrons are taken to have one mean free path λ, which isn't calculated. Correlations that make electrons heavier are left out."], "values": {"plasma_frequency_eV": 2.56, "rms_fermi_velocity_1e5_m_per_s": 2.35, "resistivity_times_mean_free_path_1e-16_ohm_m2": 19.3, "lowest_plasma_frequency_eV": 1.95, "highest_plasma_frequency_eV": 3.09, "resistivity_times_mean_free_path_along_best_axis_1e-16_ohm_m2": 14.8, "resistivity_times_mean_free_path_along_worst_axis_1e-16_ohm_m2": 32.1}, "structure": {"cell": {"a": 10.654, "b": 3.437, "c": 8.427, "beta": 121.57}, "sites": [["Y", "4i", 0.071, 0, 0.3391], ["Zr", "4i", 0.3414, 0, 0.9443], ["Cu", "4i", 0.357, 0, 0.3362]], "relaxed_in": "r²SCAN", "starting_structure": "a calculated one from the Alexandria database"}, "ground_state": {"method": "r²SCAN", "program": "dft", "energy_above_hull_meV_per_atom": 72, "magnetic_order": "none"}, "notes_on_the_results": {"notes": ["The plasma frequency is 3.09 eV along b, 2.51 at 14° from a and 1.95 at 14° from the normal to the ab plane, with a root mean square of 2.56. On their own k-mesh, these sums have 0.99 states per eV and atom at the Fermi level.", "The resistivity times λ is 14.8 × 10⁻¹⁶ Ω m² along b, 17.6 at 10° from the normal to the bc plane and 32.1 at 10° from c, with a harmonic mean of 19.3."]}, "run_times": {"this_property": ["r²SCAN single point with band energies, 5 runs (6 atoms, 400 k-points): from 7 s (bands at 184 k-points) to 21 s (bands at 320 k-points) on 16 vCPUs, summing to 81 s.", "BoltzTraP2, band interpolation and Boltzmann transport, 3 runs (6 atoms, 6 bands): from 3 s (184 irreducible k-points) to 11 s (1,256 irreducible k-points) on 4 vCPUs (AMD EPYC), summing to 18 s.", "Together these used 23 vCPU-minutes."]}}